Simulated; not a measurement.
{"material": "amorphous Si₆₈Al₂₆B₆ oxynitride with 18% N", "nominal_atomic_percent": {"Al": 9.67, "B": 2.23, "N": 11.3, "O": 51.49, "Si": 25.3}, "how_its_cells_were_made": "The learned potential PET-MAD-S 1.6 cooled 6 melts of about 100 atoms (starting temperature 4100 to 4500 K) at 110 to 120 K/ps, with its pressure corrected to DFT's, to 45% of their starting temperature, and then to 300 K in a few ps. VASP, in r²SCAN+rVV10 without spin, then relaxed each glass's atoms and volume at 0 K. Springs kept the hot anions from pairing. So fast a quench leaves more disorder than a real glass has, and the composition may really crystallise or unmix.", "cell": "Number 6 of 6. One cell's values scatter about the glass's.", "atoms_in_the_cell": {"Al": 10, "B": 3, "N": 11, "O": 53, "Si": 25}, "structure": {"method": "A learned potential's quench, last relaxed in r²SCAN+rVV10 by our DFT code.", "cubic_cell_side_angstrom": 11.05, "positions_angstrom": {"Al": [[3.28, 3.97, 5.03], [9.54, 2.87, 2.13], [2.07, 8.51, 3.28], [6.57, 2.0, 1.64], [6.05, 10.07, 1.2], [7.16, 4.03, 3.32], [4.89, 7.78, 6.24], [0.57, 0.47, 5.62], [6.59, 6.94, 8.84], [9.47, 2.79, 5.64]], "B": [[8.95, 6.21, 9.84], [5.38, 5.73, 4.38], [5.88, 3.12, 8.02]], "N": [[10.05, 2.94, 3.88], [1.13, 4.63, 10.41], [8.33, 1.74, 1.36], [10.77, 9.64, 8.78], [1.82, 10.06, 1.7], [2.42, 9.75, 9.61], [9.53, 5.46, 10.97], [8.01, 5.65, 8.88], [2.7, 9.92, 4.25], [1.58, 4.13, 4.41], [1.3, 1.17, 4.03]], "O": [[7.28, 2.84, 8.27], [6.13, 0.34, 2.48], [3.51, 1.11, 2.49], [5.29, 6.6, 7.57], [9.08, 8.32, 4.47], [5.28, 2.21, 7.25], [8.44, 9.7, 6.6], [8.17, 1.66, 6.03], [7.25, 6.29, 1.04], [4.35, 4.81, 3.78], [5.59, 6.93, 10.26], [3.04, 5.78, 8.75], [0.78, 7.17, 9.24], [0.71, 0.81, 8.7], [5.3, 4.22, 8.53], [2.61, 1.04, 0.05], [0.87, 5.3, 2.08], [2.48, 6.45, 0.23], [9.19, 1.0, 8.27], [9.28, 7.54, 9.72], [0.13, 2.17, 6.0], [0.23, 8.53, 2.95], [5.25, 1.91, 0.48], [3.79, 2.35, 5.13], [11.03, 8.63, 0.28], [3.82, 0.11, 6.56], [9.36, 6.99, 2.23], [6.62, 5.21, 4.42], [2.25, 6.83, 3.65], [7.58, 10.37, 0.43], [4.32, 10.51, 0.61], [5.94, 9.12, 6.25], [3.3, 8.45, 6.47], [9.04, 4.08, 6.75], [8.54, 4.45, 2.29], [1.53, 10.38, 6.78], [4.97, 6.9, 4.78], [4.78, 6.12, 1.63], [10.65, 3.14, 0.82], [9.81, 3.59, 9.23], [7.09, 2.31, 3.62], [5.79, 8.44, 1.5], [7.02, 8.58, 8.56], [3.76, 4.82, 6.43], [10.84, 6.29, 4.29], [6.76, 0.11, 7.84], [8.0, 10.68, 4.12], [10.41, 10.45, 5.15], [5.79, 0.64, 5.12], [3.16, 4.09, 1.44], [9.91, 0.39, 10.66], [5.89, 3.76, 2.03], [9.92, 10.5, 1.87]], "Si": [[4.52, 4.64, 2.12], [1.9, 5.03, 0.87], [8.97, 9.82, 5.1], [1.85, 6.09, 9.79], [10.55, 4.11, 10.61], [4.27, 5.32, 7.84], [0.13, 9.55, 1.58], [2.96, 9.91, 5.96], [5.84, 7.02, 0.78], [2.33, 0.19, 3.16], [8.84, 0.25, 0.82], [1.16, 5.61, 3.67], [6.84, 0.71, 3.94], [6.99, 9.59, 7.34], [1.32, 10.32, 8.52], [8.72, 5.81, 1.35], [2.66, 10.41, 0.03], [10.07, 7.49, 3.55], [4.65, 1.36, 6.0], [7.81, 1.29, 7.54], [3.96, 1.12, 0.93], [8.61, 4.18, 8.28], [0.6, 2.71, 4.37], [10.29, 0.22, 9.13], [10.73, 8.26, 9.76]]}}, "density": {"method": "The volume that VASP's r²SCAN+rVV10 gave after the learned potential's quench.", "known_error": "It was 4% from the measured density (root mean square) in 45 oxide glasses and dense films.", "g_per_cm3": 2.47}, "thermal_conductivity": {"method": "Calculated by the harmonic theory of Allen and Feldman, in r²SCAN+rVV10 without spin, by our plane-wave PAW DFT code. That relaxed the cell's atoms again at its volume, to 0.003 eV/Å, and found its force constants by perturbation theory, at 500 eV and Γ. They were interpolated to 4×4×4 wavevectors, with the long-ranged forces of the Born charges. A mode's diffusivity sums its couplings to the others by the heat flux, and we gave that sum's delta function a Gaussian's standard deviation of 1.6 meV, which is four spacings of the lower half of the modes. The modes have Bose–Einstein statistics, and the structure is frozen at every temperature. Anharmonicity, the long free paths of sound waves, any electrons' heat and a film's interfaces are left out.", "known_error": "It usually reads low, and it failed its check on films. For about 55 bulk oxide glasses at room temperature, it gave a median 0.8 of the measured value, and 0.65 to 1.1 for eight in ten. About a quarter of those were measured as diffusivities, which we multiplied by our own heat capacities. For 19 oxide and nitride films the median was 0.8 too, but that range was 0.5 to 1.6, and it predicted the changes between one laboratory's films no better than assuming none. In–Zn and In–Ga–Zn oxides read 0.45 to 0.75, and no oxide of Hf or Zr could be checked. Other temperatures are nearly unchecked, and the cold values can be much lower still, as Si₃N₄'s was at 100 K.", "at_300_k_w_per_m_k": 0.929, "along_x_y_and_z_at_300_k_w_per_m_k": [0.971, 0.989, 0.827], "by_temperature_w_per_m_k": {"100 K": 0.431, "150 K": 0.621, "200 K": 0.757, "250 K": 0.855, "300 K": 0.929, "400 K": 1.03, "500 K": 1.09, "600 K": 1.13}}, "dielectric_response": {"method": "Perturbation theory in r²SCAN+rVV10 by our DFT code, on a shifted 2×2×2 mesh, with the ions' part from the harmonic modes at Γ. One soft mode can dominate that part in a cell.", "known_error": "These weren't themselves checked against measurements. In 356 oxide cells both constants were a median 2% above those of a method in VASP, whose static constant erred by about 25% against measured oxides. That one was 1.6 to 1.8 times too high for five of nine films with much La or Zr, and only 0.4 to 0.6 of the four highest measured constants, those of Nb₂O₅, SrTa₂O₆, LaLuO₃ and a bismuth borate.", "electronic_dielectric_constant": 2.54, "static_dielectric_constant": 5.03, "mean_born_charges_e": {"Al": 2.66, "B": 2.18, "N": -1.99, "O": -1.7, "Si": 3.15}}, "run_times": ["r²SCAN+rVV10 relaxation, perturbation theory with a field and Allen–Feldman sums in our DFT code (102 atoms): 434 s on 16 vCPUs (AMD EPYC)."]}